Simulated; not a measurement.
{"formula": "Ba3Lu2O7", "space_group": "I4/mmm", "property": "phonon spectrum", "method": {"name": "harmonic phonons by finite displacements in r²SCAN", "program": "Our DFT code for the forces and phonopy 4.13 for the interpolation, with our own scripts for the force constants and sums", "known_error": "In our tests of r²SCAN, 11 of 136 crystals with a measured structure had an imaginary mode, and in 7 crystals whose lowest mode was at 20i to 73i cm⁻¹, VASP's lay within 9 cm⁻¹ of it."}, "notes": ["Those differ slightly, which adds to the error of any difference between the runs, and can by itself fail a check.", "The force constants are from frozen waves at 10 distinct wavevectors, on a superlattice that is at least 12 Å across. The softest waves were calculated again with more k-points.", "The electrons are smeared by 0.15 eV, which weakens any anomaly that comes from the Fermi surface.", "The zone's boundary is listed only where a wave doubles the cell.", "The k-points can move a metal's low modes far: in our tests a denser mesh raised one by half in one metal, and made a large imaginary one real in another.", "The spectrum is that of this magnetic state, and weak moments that the real metal lacks could hide an instability.", "The dispersion's lines are in the reciprocal axes of the conventional cell, and run from Γ up to the wave that doubles the primitive cell.", "A negative frequency is an imaginary one.", "Wavevectors q are in the reciprocal axes of the conventional cell.", "The remaining notes are on the crystal's structure and ground state.", "r²SCAN can give a metal moments that are too large, or that the real one lacks, and can choose the wrong order."], "caution": "Some of these results are doubtful; see the notes after them.", "structure": {"cell": {"a": 4.283, "c": 21.842}, "sites": [["Ba", "2a", 0, 0, 0], ["Ba", "4e", 0, 0, 0.1843], ["Lu", "4e", 0, 0, 0.4019], ["O", "2b", 0, 0, 0.5], ["O", "4e", 0, 0, 0.3031], ["O", "8g", 0, 0.5, 0.0976]], "relaxed_in": "r²SCAN", "starting_structure": "a calculated one from the Alexandria database"}, "values": {"has_imaginary_modes": true, "most_imaginary_frequency_cm-1": -56, "most_imaginary_at": "q = (1/2, 1/2, 0)", "highest_frequency_cm-1": 648, "optical_frequencies_at_gamma_cm-1": [58, 58, 64, 64, 92, 92, 96, 96, 97, 121, 122, 144, 154, 154, 180, 180, 193, 193, 195, 197, 218, 218, 218, 218, 220, 266, 426, 441, 517, 520, 520, 529, 529], "frequencies_at_zone_boundary_cm-1": {"q = (1/2, 1/2, 0)": [-56, -20, 28, 50, 62, 67, 73, 74, 77, 89, 101, 104, 108, 109, 120, 141, 147, 147, 162, 179, 184, 198, 216, 254, 264, 292, 293, 326, 346, 412, 417, 485, 542, 542, 644, 648], "q = (0, 0, 1)": [31, 31, 42, 42, 64, 68, 68, 78, 93, 93, 96, 96, 108, 133, 144, 159, 159, 175, 175, 194, 194, 195, 198, 214, 218, 218, 219, 219, 250, 421, 446, 520, 520, 529, 529, 534], "q = (1/2, 0, 1/2)": [50, 65, 73, 75, 76, 76, 79, 92, 92, 96, 99, 106, 124, 126, 143, 169, 171, 183, 185, 201, 202, 205, 213, 220, 228, 232, 271, 292, 334, 424, 431, 498, 508, 518, 597, 604]}, "dispersion_cm-1": {"(ζ, 0, 0)": {"ζ = 0": [0, 0, 0, 58, 58, 64, 64, 92, 92, 96, 96, 97, 121, 122, 144, 154, 154, 180, 180, 193, 193, 195, 197, 218, 218, 218, 218, 220, 266, 426, 441, 517, 520, 520, 529, 529], "ζ = 1/2": [51, 65, 74, 75, 75, 76, 76, 92, 93, 96, 106, 107, 114, 132, 143, 169, 171, 183, 185, 200, 203, 205, 213, 220, 228, 232, 273, 290, 334, 424, 431, 498, 508, 518, 597, 604], "ζ = 1": [31, 31, 42, 42, 64, 68, 68, 78, 93, 93, 96, 96, 108, 133, 144, 159, 159, 175, 175, 194, 194, 195, 198, 214, 218, 218, 219, 219, 250, 421, 446, 520, 520, 529, 529, 534]}, "(ζ, ζ, 0)": {"ζ = 0": [0, 0, 0, 58, 58, 64, 64, 92, 92, 96, 96, 97, 121, 122, 144, 154, 154, 180, 180, 193, 193, 195, 197, 218, 218, 218, 218, 220, 266, 426, 441, 517, 520, 520, 529, 529], "ζ = 1/4": [56, 61, 68, 69, 73, 77, 79, 84, 90, 107, 111, 115, 118, 122, 140, 147, 150, 151, 154, 166, 177, 190, 207, 238, 248, 262, 277, 285, 307, 425, 426, 488, 498, 506, 544, 550], "ζ = 1/2": [-56, -20, 28, 50, 62, 67, 73, 74, 77, 89, 101, 104, 108, 109, 120, 141, 147, 147, 162, 179, 184, 198, 216, 254, 264, 292, 293, 326, 346, 412, 417, 485, 542, 542, 644, 648]}, "(0, 0, ζ)": {"ζ = 0": [0, 0, 0, 58, 58, 64, 64, 92, 92, 96, 96, 97, 121, 122, 144, 154, 154, 180, 180, 193, 193, 195, 197, 218, 218, 218, 218, 220, 266, 426, 441, 517, 520, 520, 529, 529], "ζ = 1/2": [19, 19, 38, 52, 52, 67, 67, 92, 92, 93, 96, 96, 111, 131, 144, 156, 156, 177, 177, 194, 194, 195, 197, 217, 218, 218, 218, 218, 257, 423, 444, 520, 520, 526, 529, 529], "ζ = 1": [31, 31, 42, 42, 64, 68, 68, 78, 93, 93, 96, 96, 108, 133, 144, 159, 159, 175, 175, 194, 194, 195, 198, 214, 218, 218, 219, 219, 250, 421, 446, 520, 520, 529, 529, 534]}}, "density_of_states": {"bin_width_cm-1": 40, "percent_of_modes": [1, 17, 17, 12, 11, 10, 6, 4, 1, 0, 5, 0, 7, 3, 3, 1, 0], "percent_imaginary": 0.5}, "mean_frequency_cm-1": null, "zero_point_energy_meV_per_atom": null, "vibrational_entropy_J_per_K_mol_atoms": null, "isochoric_heat_capacity_J_per_K_mol_atoms": null}, "ground_state": {"method": "r²SCAN", "program": "our DFT code", "energy_above_hull_meV_per_atom": 71, "magnetic_order": "ferromagnetic", "kind_of_order_is_decided_in_this_method": false}, "notes_on_the_results": {"notes": ["There are imaginary modes at 2 of the 10 wavevectors that were calculated. The lowest calculated mode is 56i cm⁻¹ at q = (1/2, 1/2, 0). It has 89% of its kinetic energy on O and 11% on Ba. O moves furthest. So in r²SCAN the crystal would distort at 0 K, but that functional can invent such a mode in a magnetic metal. In our test it gave a stable ferromagnet (hcp Co) a mode of about 250i cm⁻¹ in two codes, where PBEsol has a real one at 266 cm⁻¹.", "The sums over the modes don't count as values, since they need every mode to be real. With every imaginary mode, which is 0.5% of all, taken as a real one of the same size, the sums over the zone give a mean frequency of 217 cm⁻¹, a zero-point energy of 40.4 meV per atom, and at 298 K an entropy of 31.7 and a heat capacity of 22.1 J/(K·mol of atoms). The lowest gap in the spectrum runs from 347 to 411 cm⁻¹.", "It's calculated as a metal, without LO–TO splitting, so if the real crystal has a gap, the top of each band of modes may be too low.", "The forces are those of its calculated ferromagnetic order at 0 K.", "The remaining notes are on the crystal's structure and ground state.", "The magnetic order is undecided, since the lowest states are too close to rank with confidence.", "Its largest moments lie on anions, and r²SCAN could have missed a gap that needs a distortion, or an order of the orbitals or charges.", "The crystal's carriers and moments are those of holes in its anions' p bands. A functional without exact exchange spreads such holes too far, and so can a hybrid on the same symmetric structure. A real crystal would probably trap them, on single anions or in bonds between two, and not be a magnetic metal."]}, "run_times": {"this_property": ["Our DFT code, r²SCAN single point, 2 runs (12 atoms, spin-polarised): 33 s (512 k-points) and 65 s (1,024 k-points) on 4 vCPUs (AMD EPYC 9R45).", "Our DFT code, r²SCAN single point, 67 runs (spin-polarised): from 64 s (12 atoms, 512 k-points) to 5.9 min (48 atoms, 128 k-points) on 16 vCPUs, summing to 4.1 h.", "Our DFT code, r²SCAN single point, 19 runs (spin-polarised): from 5 s (12 atoms, 512 k-points) to 11 s (24 atoms, 512 k-points) on one H100 GPU, summing to 2.9 min.", "Our DFT code, r²SCAN single point, 3 runs (48 atoms, 256 k-points, spin-polarised): 4.8 to 6.0 min each on 32 vCPUs (AMD EPYC), summing to 16 min.", "Our DFT code, r²SCAN single point, 8 runs (12 atoms, 512 k-points, spin-polarised): 10 to 21 min each on 4 vCPUs, summing to 1.9 h.", "phonopy, phonon spectrum and thermal properties from given force constants (12 atoms): 3 s on 4 vCPUs (AMD EPYC).", "phonopy, phonon density of states from given force constants (12 atoms): 2 s on 4 vCPUs (AMD EPYC).", "phonopy, phonon dispersion from given force constants (12 atoms): 2 s on 4 vCPUs (AMD EPYC).", "Together these used 81 vCPU-hours and 2.9 min of an H100."]}}